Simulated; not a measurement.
{"formula": "CsZn2(BO3)F2", "space_group": "R32", "property": "Bader charges", "method": {"name": "r²SCAN, with Bader's analysis of the density", "program": "our DFT code", "known_error": "In our tests on over 100 crystals, our DFT code's and VASP's mean charges of an element differed by 0.01 e in the median, and by about 0.3 e at most, in perchlorates, where our DFT code's match a calculation with all the electrons."}, "notes": ["A Bader charge is not an oxidation state: in a salt it's usually smaller, and in an alloy it also counts how the atoms share the space.", "Our own script averages the atoms' charges, and gives any maximum of the density on a bond between two like atoms of a non-metal or metalloid to those atoms.", "The remaining notes are on the crystal's structure and ground state.", "The gap in r²SCAN is typically 20 to 30% too narrow, by our tests."], "structure": {"cell": {"a": 4.964, "c": 22.202}, "sites": [["Cs", "3a", 0, 0, 0], ["Zn", "6c", 0, 0, 0.199], ["B", "3b", 0, 0, 0.5], ["O", "9e", 0.2765, 0, 0.5], ["F", "6c", 0, 0, 0.2834]], "relaxed_in": "r²SCAN", "starting_structure": "a calculated one from the Open Quantum Materials Database"}, "values": {"mean_charges_e": {"Cs": 0.93, "Zn": 1.38, "B": 2.42, "O": -1.5, "F": -0.81}, "mean_basin_volumes_Å3": {"Cs": 38.7, "Zn": 11.2, "B": 1.7, "O": 16.8, "F": 19.0}}, "ground_state": {"method": "r²SCAN", "program": "our DFT code", "energy_above_hull_meV_per_atom": 14, "magnetic_order": "none"}, "notes_on_the_results": {"notes": ["The basins leave out 4% of the cell, where the density is under 0.001 electrons per bohr³."]}, "run_times": {"this_property": ["Our DFT code, r²SCAN single point with Bader charges (9 atoms, 256 k-points): 20 s on 4 vCPUs (Intel Xeon)."]}}